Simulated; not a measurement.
{"film": "amorphous In–Zn oxide (In:Zn = 2:1)", "defect": "an oxygen vacancy", "series": "Oxygen vacancies in amorphous In–Zn oxide (In:Zn = 2:1), from site to site", "method": "Plane-wave PAW DFT in our DFT code, at the one k-point (¼, ¼, ¼) and at the film's own fixed lattice. r²SCAN found the structures, with the middle of a smooth cutoff at 330 eV in the searches and then at 540 eV. HSE06, DD-PBE0 and HISS are single points at those structures, at 510 eV. DD-PBE0 has 1/ε∞ = 0.246 of exact exchange, by the film's calculated ε∞, and HISS is a double range-separated hybrid. An even number of electrons was relaxed without spin, and then tested for a lower magnetic state in r²SCAN, but in the hybrids only at saddles with a narrow gap. \"HSE06, relaxed\" is no single point, but has each structure converged again in HSE06. At each charge DFT relaxed starting structures about the site, and for a full shell that stayed there a learned potential proposed more. The lowest form at the site was taken, which needn't be the lowest in the cell. Where hops were searched, it then settled, step by step, into any lower minimum that it reaches with its electrons kept, either over less than 0.2 eV or, if that minimum is no hop away, by a way no higher than its lowest hop. Values are for the settled form unless they say otherwise. A vacancy lies at that O site of the perfect film which is left over when all O are matched to those by the least movement, so it can move while trapped electrons stay on some of the same metals. An ionised one often settles at another site, and its main level then includes that move. Annealing, which wasn't done, would let an ionised one find lower sites and the glass close up further about it, and so raise its levels. A formation energy has the Fermi level at the conduction edge, counts O from ½O₂ and H from ½H₂ at rest, and has Kumagai and Oba's correction for a charge's images. A level (q/q′) is the Fermi level at which those charges tie. Levels are counted from the same method's conduction edge in the perfect cell, with its atoms at rest, so a negative one is in the gap and a positive one in the band. That edge is at Γ, from a 2×2×2 mesh. Electrons that spread over more than a quarter of the atoms are the band's, and give no value. Atoms' shares and charges, lengths and harmonic wavenumbers are r²SCAN's. A free energy adds the ideal gas and three modes for each atom that comes or goes, and no other change in the film's vibrations or edges. To see whether the glass itself had relaxed, each full shell's form was undone, with any missing O put back in the best of up to 25 holes. A form one hop away wasn't, and may include such a gain. It's the end of one of the lowest few hops, and others may end lower. In, Ga and Zn count as bonded to O within 2.65, 2.35 and 2.5 Å, and to H within 2.45, 2.2 and 2.25. A bond to O is broken or made if it passes that by 0.15 Å on both sides. Coordinates are in Å from the O, the vacant site, the H or the middle of two H.", "film's_making": "The film is modelled by 8 cubic, periodic and stoichiometric cells of 168 atoms, with no surface and no hydrogen of their own. A learned potential cooled each from a melt, at 30 K/ps from 1,900 to 700 K, at no pressure. Most compositions were cooled more slowly, but those like this one then tend to crystallise. r²SCAN relaxed the cells to zero pressure, though a cube keeps a shear stress of about 1 GPa, and aged them: it put a vacancy (neutral, and +2) or a proton at each O, or a hydride beside each metal atom, relaxed, undid that and relaxed again, and kept any form that was over 0.04 eV lower with no O–O or metal–metal bond. A wider search can still find lower ones. A sputtered or ALD film isn't made so, and its structure may differ.", "known_errors": "At 34 sites r²SCAN's search was repeated with twice the effort and another seed. Of their 60 forms, 49 kept their energy within 0.05 eV. Seven came out lower, by up to 0.4 eV (about 30% of r²SCAN's gap), and four higher, by up to 0.75. Forms in five compositions were relaxed again in cells eight times as large, in r²SCAN at the lower cutoff and with no new search. Some bare vacancies then gave their electrons to the band, and fell by 0.4 to 1.5 eV (30% of r²SCAN's gap or more), so the small cell can hold forms that a film wouldn't. They were all three neutral ones whose filled level lay within 0.3 eV of the conduction edge, three of 13 from there to 0.7, and seven of nine at +1 within 0.6, but none of 13 deeper forms. With electrons kept at the defect, 39 levels moved by 0.05 eV (root mean square; 4% of that gap), and 81 formation energies by 0.06, but 20 others, in which more than five atoms move over 0.5 Å, by 0.18 (15%). At the same structures, 16 r²SCAN levels differed in VASP by 0.04 eV, and 40 formation energies by 0.07 (root mean squares; 3 and 5% of the gap). From each method's conduction edge, 29 levels lay on average 0.57 eV higher in r²SCAN than in the RPA with G₀W₀'s edge, and 0.40 higher in HSE06 (19 and 14% of G₀W₀'s gap). DD-PBE0's and HISS's differed from the RPA's by 2 and 5% of it (root mean squares), though their gaps are 17% wider. Where the ionised vacancy barely stays at its site, how far it settles depends on the search. ", "lab_check": "We found no measured thermodynamic level or formation energy of this defect in an amorphous film, so those and their trends with composition are unchecked. In crystalline ZnO, each method makes the vacancy deep, with no stable +1 charge, as is observed. Its filled level's depth there was 32% (1.0 eV) less than its absorption peak's energy in HSE06, which misses our bar of 0.8 eV, and 9 to 11% less in DD-PBE0 and HISS. With no bar set, 53 neutral vacancies' filled levels in amorphous InGaZnO₄ were compared with the mean optical depths of states in two sorts of transistor, which were put down to vacancies only by comparison with DFT. On average HSE06's were 17 and 31% too shallow, DD-PBE0's 36 and 13% too deep, and HISS's within 15%. HSE06's gap of amorphous InGaZnO₄ is 21% under measured ones, and DD-PBE0's and HISS's are 8 to 9% over.", "cell": {"atoms": "In48 Zn24 O96", "side_Å": 13.01, "film's_density_g/cm³": 6.48}, "site": "cell 7, site 115 (In2Zn), an O that was chosen at random, apart from its cell's others, but its defect then led to a lower form of the cell, in which it needn't be a typical one", "that_O_in_the_perfect_film": {"its_metals_(and_how_many_O_each_has)": "Zn at 1.96 Å (4 O), In at 2.18 Å (6 O), In at 2.27 Å (5 O)", "Bader_charge_e": -1.29, "electron's_potential_energy_over_the_mean_at_O_eV": 0.26, "atoms_within_3.5_Å_xyz": "O 0.00 0.00 0.00; Zn 1.69 -0.99 0.01; In -0.45 1.17 1.79; In -2.15 -0.49 -0.51; O -2.11 -0.52 1.63; In -0.28 0.92 -2.88; In -0.70 -1.96 2.33; O -0.02 -1.09 -2.93; O -1.63 2.59 0.81; O 0.28 -0.26 3.20; O 2.91 -0.17 1.38; O -2.33 0.99 -2.01; O -0.43 2.81 -1.87"}, "cell's_gap_eV": {"r²SCAN": 0.95, "HSE06": 1.97, "DD-PBE0": 2.62, "HISS": 2.86, "HSE06, relaxed": 2.04}, "calculated_static_permittivity_in_the_correction": 14.2, "charges": [{"charge": "+2", "starting_structures": "29, of which 4 went to another place or bonding", "film's_change": {"furthest_move": "O by 0.86 Å", "move_over_0.5_Å": "3 O, 3 In and 1 Zn", "bonds_broken": "3 In–O and 2 Zn–O", "bonds_made": "2 In–O and 2 Zn–O"}, "atoms_within_3.5_Å_xyz": "O -1.59 -0.29 0.98; In -0.51 1.35 1.91; Zn 2.10 -1.48 0.22; O -0.15 -1.09 -2.54; In -2.62 -0.67 -0.80; In -0.84 -1.83 2.20; O 1.18 -2.30 1.75; In -0.31 0.90 -2.99; O -1.32 2.84 0.73; O 0.18 -0.15 3.22; O 3.00 -0.12 1.38; O -2.44 0.98 -2.03; O -0.46 2.71 -1.91; Zn -2.19 2.57 -0.90; O 3.02 -1.00 -1.45", "of_which_the_images'_correction_in_r²SCAN_eV": 0.3}, {"charge": "+1", "starting_structures": "1, of which 1 gave electrons to the conduction band"}, {"charge": "0", "starting_structures": "62, of which 58 gave electrons to the conduction band and 4 went to another place or bonding"}], "level_(+2/0)_from_the_conduction_edge_eV": "None was found: in r²SCAN no starting structure in the lower cell held further electrons at the defect while that stayed at its site, so there it's a shallow donor.", "notes": ["Adding this defect and undoing it lowered the cell by 0.06 eV in r²SCAN, so the search began again from the lower cell, in which the chosen O may have moved, and all values are counted from that."], "note_on_the_runs": "A run of rough relaxations has up to four, with the time of all and the steps of the longest.", "run_times": ["rough r²SCAN relaxations of a search, in our DFT code, 28 runs (167 to 168 atoms): 61 to 1,422 s each on 4 vCPUs (AMD EPYC, Intel Xeon).", "relaxations with a learned potential, and not DFT, 3 runs (167 atoms): 5 to 8 s each on one shared H100.", "rough r²SCAN relaxations of a search, in our DFT code, 31 runs (167 to 168 atoms): 51 to 596 s each on 8 vCPUs (AMD EPYC, Intel Xeon).", "r²SCAN relaxation and single point, in our DFT code, 3 runs (167 to 168 atoms): 189 to 263 s each on 8 vCPUs (AMD EPYC).", "single points in HSE06, DD-PBE0, HISS, with the search for lower states, in our DFT code, 2 runs (167 to 168 atoms): 38 to 42 s each on one H200.", "HSE06 relaxation and single point, in our DFT code, 2 runs (167 to 168 atoms): 19 to 26 s each on one H200.", "the molecule O₂ in each method, in our DFT code (2 atoms): 246 s on 8 vCPUs (AMD EPYC).", "r²SCAN force constants by finite differences, in our DFT code (168 atoms): 295 s on 8 vCPUs (AMD EPYC).", "single points in r²SCAN, HSE06, DD-PBE0, HISS, with the search for lower states, in our DFT code (168 atoms): 124 s on one H200.", "single points in HSE06, with the search for lower states, in our DFT code (168 atoms): 37 s on one H200."]}